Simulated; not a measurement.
{"film": "amorphous In₂O₃", "defect": "one F in place of an O", "series": "F atoms in place of O in amorphous In₂O₃, from site to site", "method": "Plane-wave PAW DFT in our DFT code, at the one k-point (¼, ¼, ¼) and at the film's own fixed lattice. r²SCAN found the structures, with the middle of a smooth cutoff at 330 eV in the searches and then at 540 eV. HSE06, DD-PBE0 and HISS are single points at those structures, at 510 eV. DD-PBE0 has 1/ε∞ = 0.243 of exact exchange, by the film's calculated ε∞, and HISS is a double range-separated hybrid. An even number of electrons was relaxed without spin, and then tested for a lower magnetic state in r²SCAN, but not in the hybrids. \"HSE06, relaxed\" is no single point, but has each structure converged again in HSE06. At each charge DFT relaxed starting structures about the site. Where a first round of those gave a form of the wanted sort, with an even number of electrons, a learned potential proposed more. The lowest form of that sort was taken, which needn't be the lowest in the cell. Where hops were searched, it then settled, step by step, into any lower minimum that it reaches with its charge kept, either over less than 0.2 eV or, if that minimum is no hop away, by a way no higher than its lowest hop. The film wasn't annealed about it. At +1 it's the ion F⁻ at the chosen O's site, or within 2.5 Å of it. At −1, r²SCAN searched for a form that traps two further electrons on metals, of which one lies within 4.2 Å of that site or of the ion. Where there is none, or the level (+1/−1) lies over the conduction edge, it's a shallow donor as far as this search shows, and any such trap is at most metastable. Its starts had the ion at or beside its site, so that form and level are for an ion that has had no time to diffuse away. Parting into a neutral vacancy and a distant ion is often lower, and is estimated apart, where both were calculated. That adds the vacancy's formation energy to that of the added ion that is its cell's lowest in r²SCAN, with no interaction or barrier. Charge 0 wasn't searched, since all three traps of one electron that we tested gave it to the band in a larger cell. A hop moves the defect by over 1.5 Å, or changes which anions are bonded to each other. It keeps its charge all the way, and in r²SCAN has a barrier back of at least 0.15 eV. Ways on which the charge leaves for a band weren't aimed at, and don't count. A move of under 2.5 Å counts only if the ion both loses a metal and gains one. Changing places with an O was hardly searched. A hop may only cross the void that it's in, and leaving that can take several times as much, so the lowest doesn't show how mobile it is. Its hops were aimed at places between the film's atoms. Most leave its own site vacant, though an O may move in. Those by way of a second vacancy, which may be far lower, weren't searched. A hop's barrier is r²SCAN's highest saddle over the start, with no zero-point energy or correction for images. Where it has several, those within 0.1 eV of that one were tested too, and some lower ones, as where its prefactor is large. Its rate adds the waiting time over any of them that lengthens the wait by a quarter or more in some method. An untested one may still be the slowest. A rate is along that one way, and counts no time in any minimum but the start. A hop's end may fall further. A single hop may be undone, so these aren't the activation energies of diffusion. Climbing-image nudged elastic bands (NEBs) ran towards the likeliest neighbouring minima. A saddle was sought at each hump, and any that converged was relaxed down both sides, until saddles, or NEBs with no hump, joined the two ends, or a few rounds had run. The lowest hops found are given, with each sort of end in turn. Rates are from harmonic transition-state theory with quantum modes and no thermal expansion, times Skodje and Truhlar's tunnelling factor for a parabolic barrier. A prefactor is one saddle's rate divided by exp(−barrier/kT), so it includes the zero-point energy, which the barrier leaves out. Every method's rate has r²SCAN's prefactor, in which any other mode within 15 cm⁻¹ of zero counts as 15. The modes are the whole cell's, at the lower cutoff. Structures and charges are r²SCAN's. A way that was still unjoined after a few rounds of NEBs was dropped, unless those put it under every joined hop, in which case more were run. In, Ga and Zn count as bonded to O, F or N within 2.65, 2.35 and 2.5 Å, and to Cl within 0.35 more. Two anions are bonded within 2.1 Å, or 2.3 with Cl. A metal's count of O leaves out an added O₂. Its bond to O is broken or made if it passes that length by 0.15 Å on both sides.", "film's_making": "The film is modelled by 7 cubic, periodic and stoichiometric cells of 180 atoms, with no surface and no hydrogen of their own. A learned potential cooled each from a melt, at 30 K/ps from 1,900 to 700 K, at no pressure. Most compositions were cooled more slowly, but those like this one then tend to crystallise. 5 more of this film's cells were dropped for beginning to crystallise. r²SCAN relaxed the cells to zero pressure, though a cube keeps a shear stress of about 1 GPa, and aged them: it put a vacancy (neutral, and +2) or a proton at each O, or a hydride beside each metal atom, relaxed, undid that and relaxed again, and kept any form that was over 0.04 eV lower with no O–O or metal–metal bond. A wider search can still find lower ones. A sputtered or ALD film isn't made so, and its structure may differ.", "known_errors": "At 14 sites of seven such defects in two compositions, r²SCAN's search was repeated with about twice the starts and paths. Two, of F and Cl in an O's place, found lower starts and hadn't ended. Of the others' 14 lowest barriers, eight stayed within 0.05 eV, and six fell, by 3 to 23%, so a lower hop is often missed. Converged again in cells four times as large, in r²SCAN at the lower cutoff, 13 barriers moved by 0.06 eV (root mean square; 4% of their mean), and one of them by about 20%. Another, which moves 26 atoms, didn't converge there. At the same structures, 94 r²SCAN barriers, none of them O₂'s, differed in VASP by 0.05 eV (root mean square; 4% of their mean), and the oxide ion's by 9%. Against the RPA at the same structures, 131 barriers of F, Cl, N₂ and the oxide ion differed by 8% in r²SCAN, 4% in HSE06, 5% in DD-PBE0 and 14% in HISS (root mean squares, over their mean of 1.3 eV). These defects' prefactors weren't tested, and nor was the harmonic approximation.", "lab_check": "We know of no measured barrier or rate that is surely this defect's, so these values are unchecked.", "cell": {"atoms": "In72 O108", "side_Å": 13.46, "film's_density_g/cm³": 6.77}, "site": "cell 1, site 115 (In3), an O that was chosen at random, apart from its cell's others, though its defect then led to a lower form of the cell", "charges": [{"charge": "+1", "start": {"it_is": "a fluoride ion", "its_anions": [{"atom": "F", "its_metals_(and_how_many_O_each_has)": "In at 2.24 Å (5 O), In at 2.32 Å (5 O), In at 2.33 Å (5 O)", "Bader_charge_e": -0.8}]}, "search": "90 relaxations at neighbouring places, 53 NEBs and 51 saddles, some of which may be the same", "hops": [{"hop": "F moves to another place", "its_move_Å": 3.99, "its_metals": {"kept": "none", "lost": "In3", "gained": "In2"}, "from_its_site_at_the_start_and_the_end_Å": [1.1, 3.0], "an_O_ends_within_1_Å_of_where_it_was": false, "saddles_on_the_way": 2, "film's_change": {"furthest_move": "F by 3.99 Å", "move_over_0.5_Å": "1 F and 3 O", "bonds_broken": "3 In–O", "bonds_made": "2 In–O"}, "saddle": {"its_unstable_mode_moves_most": "F", "its_anions": [{"atom": "F", "its_metals_(and_how_many_O_each_has)": "In at 2.24 Å (4 O), In at 2.26 Å (5 O)", "Bader_charge_e": -0.81}], "atoms_within_3.5_Å_of_the_moving_F_xyz": "F 0.00 0.00 0.00; In -0.19 -2.20 0.34; In 0.22 2.23 -0.23; O 1.71 1.39 1.19; O -1.34 1.27 -1.73; O -0.01 -1.96 -1.73; In -2.71 0.15 -0.54; O 0.05 -1.63 2.25; In -0.20 0.01 -2.99; O -2.29 -1.95 -0.34; O -2.56 1.12 1.23; In 1.43 -0.15 2.78; In 3.37 0.19 0.11", "imaginary_wavenumber_cm⁻¹": 68}, "end": {"it_is": "a fluoride ion", "its_anions": [{"atom": "F", "its_metals_(and_how_many_O_each_has)": "In at 2.15 Å (4 O), In at 2.26 Å (5 O)", "Bader_charge_e": -0.81}]}, "end_over_the_start_eV": {"r²SCAN": 0.38, "HSE06": 0.37, "DD-PBE0": 0.37, "HISS": 0.4}, "barrier_eV": {"r²SCAN": 1.49, "HSE06": 1.56, "DD-PBE0": 1.55, "HISS": 1.66, "HSE06, relaxed": 1.57}, "barrier's_range_across_methods": {"eV": 0.17, "percent_of_their_mean": 11}, "zero-point_change_eV": -0.02, "rates": {"100 °C": {"prefactor_THz": 13.0, "log10_of_the_rate_per_second": {"r²SCAN": -7.1, "HSE06": -7.9, "DD-PBE0": -7.9, "HISS": -9.4, "HSE06, relaxed": -8.1}, "range_in_decades": 2.3}, "250 °C": {"prefactor_THz": 12.0, "log10_of_the_rate_per_second": {"r²SCAN": -1.3, "HSE06": -1.9, "DD-PBE0": -1.9, "HISS": -2.9, "HSE06, relaxed": -2.0}, "range_in_decades": 1.6}, "400 °C": {"prefactor_THz": 12.0, "log10_of_the_rate_per_second": {"r²SCAN": 1.9, "HSE06": 1.4, "DD-PBE0": 1.5, "HISS": 0.6, "HSE06, relaxed": 1.4}, "range_in_decades": 1.3}}, "notes": ["At the end, relaxing in HSE06 led to another structure, with a move of 0.8 Å, so that has no value."]}], "barriers_of_the_other_hops_that_were_found,_in_r²SCAN_at_the_lower_cutoff_eV": [1.5, 1.78, 2.27, 2.38, 2.38, 2.58, 2.77, 3.54, 4.38], "notes": ["While its hops were searched, it settled 0.81 eV under the first search's lowest form, in r²SCAN, and they start from there."]}], "note_on_the_runs": "A run of rough relaxations has up to four, with the time of all and the steps of the longest.", "run_times": ["rough r²SCAN relaxations of a search, in our DFT code, 35 runs (180 atoms): 397 to 2,695 s each on 4 vCPUs (AMD EPYC, Intel Xeon).", "rough r²SCAN bands, with their saddles and descents, in our DFT code, 79 runs (180 atoms): 341 to 10,400 s each on 4 vCPUs (AMD EPYC, Intel Xeon).", "r²SCAN saddle search and single point, in our DFT code (180 atoms): 646 s on 8 vCPUs (Intel Xeon).", "single points in HSE06, DD-PBE0, HISS, with the search for lower states, in our DFT code, 2 runs (180 atoms): 46 to 54 s each on one H100.", "HSE06 saddle search and single point, in our DFT code (180 atoms): 35 s on one H100.", "r²SCAN relaxation and single point, in our DFT code (180 atoms): 540 s on 8 vCPUs (Intel Xeon).", "HSE06 relaxation and single point, in our DFT code (180 atoms): 29 s on one H100.", "the whole cell's rough r²SCAN force constants, by finite differences, in our DFT code, 2 runs (180 atoms): 232 s each on one H100."]}